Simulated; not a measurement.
{"formula": "C16H19BrO3S", "space_group": "P-1", "property": "orbital make-up of the electronic states", "method": {"name": "r²SCAN+rVV10, with Löwdin's projections of the states", "program": "our DFT code", "known_error": "In our tests on 61 crystals, our DFT code and VASP agreed within 0.05 eV on a centre and 1 point on a share nine times in ten, but another choice of orbitals often changes a share by 10 to 60% of itself, and typically moves a centre by 0.1 eV, or by 0.3 for an early metal's d and 0.7 for a metal's p."}, "notes": ["Our DFT code projects the states on free atoms' orbitals, made orthogonal by Löwdin's method, and our own script averages over energy, so counts and shares are approximate.", "A shell's centre is the mean energy of the middle 80% of its filled states, over all its element's atoms, and its marks are the means around their 10% and 90% points. Its count includes its share of the bonds, so a formally empty shell has one too.", "Energies are from the valence-band top, and states are counted down to −12 eV. A shell may have gaps between its marks, so its centre is a mean and needn't be a level. Weight in a distant band can pull a mark far out, and the centre too.", "The shares of the highest filled and the lowest empty state are means over any states that are degenerate with them. Those within 0.3 eV can differ, since a flatter band nearby can outweigh that state.", "The rest of the states lies in shells that aren't named, such as most elements' outer s, or in no orbital, as between the atoms.", "These states are calculated without spin–orbit coupling, which would split Br 4p.", "The remaining notes are on the crystal's structure and ground state.", "In a crystal of molecules, the gap in r²SCAN+rVV10 was typically 35 to 45% narrower than by G₀W₀ in our tests."], "caution": "Some of these results are doubtful; see the notes after them.", "values": {"filled_shells": {"C 2p": {"electrons_per_atom": 2.8, "centre_eV": -4.8, "lower_mark_eV": -8.8, "upper_mark_eV": -1.6}, "H 1s": {"electrons_per_atom": 0.7, "centre_eV": -5.03, "lower_mark_eV": -9.4, "upper_mark_eV": -2.4}, "O 2p": {"electrons_per_atom": 4.5, "centre_eV": -4.13, "lower_mark_eV": -7.9, "upper_mark_eV": -1.9}, "S 3p": {"electrons_per_atom": 1.6, "centre_eV": -7.15, "lower_mark_eV": -10.2, "upper_mark_eV": -4.5}, "Br 4p": {"electrons_per_atom": 5.0, "centre_eV": -2.5, "lower_mark_eV": -5.5, "upper_mark_eV": -1.1}}, "shares_within_0.3_eV_of_the_valence_band_top_percent": {"C 2p": 76, "Br 4p": 18, "O 2p": 3, "H 1s": 2, "the rest": 1}, "shares_within_0.3_eV_of_the_conduction_band_bottom_percent": {"C 2p": 82, "H 1s": 7, "O 2p": 5, "S 3p": 1, "the rest": 5}, "shares_of_the_highest_filled_state_percent": {"C 2p": 69, "Br 4p": 25, "O 2p": 3, "H 1s": 1, "the rest": 1}, "shares_of_the_lowest_empty_state_percent": {"C 2p": 83, "H 1s": 8, "O 2p": 3, "the rest": 5}}, "structure": {"cell": {"a": 6.569, "b": 8.335, "c": 13.875, "alpha": 101.57, "beta": 99.31, "gamma": 91.2}, "sites": [["C", "2i", 0.0311, 0.2128, 0.4172], ["C", "2i", 0.0537, 0.3607, 0.8019], ["C", "2i", 0.0701, 0.2542, 0.1089], ["C", "2i", 0.0847, 0.0339, 0.3868], ["C", "2i", 0.0915, 0.7555, 0.0895], ["C", "2i", 0.0981, 0.3255, 0.9567], ["C", "2i", 0.1167, 0.7308, 0.1906], ["C", "2i", 0.1211, 0.4276, 0.7211], ["C", "2i", 0.1201, 0.8268, 0.9358], ["C", "2i", 0.1875, 0.3329, 0.0552], ["C", "2i", 0.2061, 0.8349, 0.0347], ["C", "2i", 0.2222, 0.3218, 0.4702], ["C", "2i", 0.2557, 0.0225, 0.3237], ["C", "2i", 0.3944, 0.4162, 0.0987], ["C", "2i", 0.3931, 0.307, 0.407], ["C", "2i", 0.4488, 0.1287, 0.3778], ["H", "2i", 0.0013, 0.4051, 0.6553], ["H", "2i", 0.0377, 0.7442, 0.6498], ["H", "2i", 0.0526, 0.042, 0.6538], ["H", "2i", 0.0869, 0.7792, 0.5349], ["H", "2i", 0.1284, 0.2577, 0.1869], ["H", "2i", 0.1405, 0.9861, 0.4537], ["H", "2i", 0.1578, 0.5594, 0.7465], ["H", "2i", 0.1812, 0.4497, 0.4889], ["H", "2i", 0.1999, 0.0584, 0.2526], ["H", "2i", 0.2625, 0.371, 0.7031], ["H", "2i", 0.2818, 0.2856, 0.5406], ["H", "2i", 0.3539, 0.8987, 0.0673], ["H", "2i", 0.3438, 0.356, 0.3397], ["H", "2i", 0.4037, 0.5411, 0.0864], ["H", "2i", 0.4298, 0.421, 0.1788], ["H", "2i", 0.4326, 0.8817, 0.6695], ["H", "2i", 0.4689, 0.6194, 0.552], ["H", "2i", 0.5151, 0.351, 0.0639], ["H", "2i", 0.4879, 0.9144, 0.5544], ["O", "2i", 0.1846, 0.3953, 0.8907], ["O", "2i", 0.3298, 0.7299, 0.3667], ["O", "2i", 0.5034, 0.8184, 0.2379], ["S", "2i", 0.3216, 0.8139, 0.2845], ["Br", "2i", 0.2666, 0.9339, 0.8565]], "relaxed_in": "r²SCAN+rVV10", "starting_structure": "a measured one from the Crystallography Open Database"}, "ground_state": {"method": "r²SCAN+rVV10", "program": "our DFT code", "energy_above_hull_meV_per_atom": 164, "magnetic_order": "none"}, "notes_on_the_results": {"notes": ["What a shell has below the lowest energy that is counted, as in the 2s bands of N, O and F, is left out, so its count can be short. That limit may run through a band here, so the marks and centres of S 3p may depend on it."]}, "run_times": {"this_property": ["Our DFT code, r²SCAN+rVV10 single point with density of states (80 atoms, 36 k-points, 315-point k-mesh for the density of states): 4.9 min on 16 vCPUs (Intel Xeon)."]}}